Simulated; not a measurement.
{"material": "amorphous SiO₂/largely crystalline HfO₂ with an oxide layer of 75% Tl and 25% Al", "family": "dipole layers between amorphous silica and largely crystalline hafnia", "design": {"dopant": "Al", "codopant": "Tl", "share": 75}, "added_cations_1e14_per_cm2": {"Al": 1.81, "Tl": 5.44}, "method": "Learned potentials made this structure. NEP89 quenched the two films, and PET-MAD relaxed them, and then, with every mass set to 25 u, melted the middle of the stack at 5000 K, held it at 3200 K for 4.5 ps, cooled it to 1400 K in 9 ps and then to 100 K, and relaxed it. r²SCAN at 500 eV (PAW, Γ point, dipole correction) then relaxed it for up to 12 steps, towards 0.12 eV/Å. Atoms tagged 0 stayed where the potentials put them, and those tagged 2 moved as one body. The undoped stacks' and crystalline oxides' values were calculated beforehand in the DFT code, with the same PAW files. A threshold shift is the vacuum step of a blank, which is the same stack with a layer of HfO₂, less this stack's.", "check_against_measurements": "This method missed its check: for six elements, differences between mean shifts were 0.32 V off, where 0.25 was allowed and predicting no change gives 0.44. That supports a large change's direction, and not its size. The other quantities are unchecked. Measured with Al alone, in other stacks: +40 mV for each 10¹⁴/cm² (Suarez-Segovia et al., IEEE Electron Device Letters), and +0.12 V for 0.56 nm of its oxide (Zheng et al., IEEE Transactions on Electron Devices, 2022). No measured shift was compared for Tl.", "limits": "There is no silicon channel, gate metal or fixed charge, and the layer was put at the interface by hand. The potentials have no explicit long-range electrostatics. PET-MAD's energies favour large dipoles more than r²SCAN's do, so it probably exaggerates differences between layers. The slab's free faces can set its gap. The melt's height is fixed by an assumed volume for each oxide, which the added thickness mostly repeats.", "note": "This is one small glass. Its step scatters from glass to glass by 0.6 to 1.2 V, depending on the layer, so only the mean of many is a prediction. A state's shares are as the DFT code divides it among the atoms, and another division would give other shares.", "zero_of_the_shifts": "The blank only adds HfO₂ to HfO₂, which should shift nothing, yet its vacuum step lies 0.26 ± 0.05 V from that of the stack with no layer, for an unknown cause. So the zero of these shifts is unsure by about that much, and those from the blank were mostly more negative than the measured ones.", "threshold_shift_of_all_cells_V": {"mean": -1.077, "standard_error": 0.091, "cells": 123, "mean_from_the_stack_with_no_layer": -0.815}, "r2SCAN": {"vacuum_step_hafnia_less_silica_eV": -0.649, "slab_gap_eV": 3.791, "highest_filled_state_shares": {"O": 0.58, "Si": 0.01, "Hf": 0.03, "Al": 0.0, "Tl": 0.39}, "lowest_empty_state_shares": {"O": 0.4, "Si": 0.02, "Hf": 0.1, "Al": 0.01, "Tl": 0.48}, "threshold_shift_V": -1.142, "largest_force_left_eV_per_angstrom": 0.108, "dopants": {"Al": {"effective_coordination_number": 3.91, "oxygen_bond_angstrom": 1.765, "share_of_its_oxygens_on_Si": 0.14, "share_of_its_oxygens_on_Hf": 0.71}, "Tl": {"effective_coordination_number": 4.62, "oxygen_bond_angstrom": 2.722, "share_of_its_oxygens_on_Si": 0.52, "share_of_its_oxygens_on_Hf": 0.64}}, "Si_O_Si_bridges": 45, "oxygens_on_one_Si": 6, "O_O_bonds": 0}, "structure_from_the_learned_potentials": {"cell_angstrom": [10.5, 10.5, 29.0], "elements": "O O Si O Si O Si O O O O Si O Si O O Si O O O O O O Si O O O O Si O O O Si Si Si O O Si O O Si O Si O O Si Si O O Si O Si Si O Si Si O O O O O O O O O O O Si O O Si Si Hf O O Hf O Hf Hf O O O O O O Hf O Hf O O O O O Hf Hf O Hf Hf O O Hf Hf O O Hf Hf Hf O O Hf O Hf O O O O O O Hf Hf O O O Hf O Hf O O O O O O O O O O O O Hf O O O Hf Hf O Al Tl O O O O O Tl Tl Tl Tl Tl Al", "tags": "11100011000100101010111111001111011110100100110001010000101110011011010122222211221222221121222212211121121121211122221212121121112111112112112111111111111111", "positions_angstrom": [[6.816, 2.87, 10.55], [3.329, 5.02, 10.378], [0.598, 6.16, 10.952], [10.055, 2.446, 9.064], [4.059, 4.326, 6.114], [10.076, 6.903, 7.906], [3.866, 5.289, 14.261], [7.189, 0.841, 11.974], [9.13, 8.247, 6.027], [6.52, 6.773, 7.869], [8.006, 0.011, 5.959], [4.236, 8.705, 10.656], [5.602, 4.932, 6.048], [1.937, 6.441, 5.806], [1.309, 7.183, 9.844], [5.473, 0.71, 6.696], [4.456, 5.774, 11.269], [7.048, 4.171, 8.101], [7.836, 6.789, 12.984], [9.766, 10.467, 7.812], [9.062, 0.355, 10.254], [5.652, 8.33, 10.026], [3.478, 9.444, 9.402], [3.721, 0.558, 9.336], [4.736, 3.223, 9.262], [9.946, 7.111, 11.548], [3.003, 5.303, 5.268], [2.064, 6.485, 7.431], [8.67, 0.172, 11.797], [4.764, 1.74, 12.184], [1.907, 3.321, 9.179], [4.771, 5.488, 12.85], [3.913, 1.186, 6.54], [8.43, 7.598, 11.671], [6.171, 3.956, 9.51], [4.007, 9.752, 11.923], [1.39, 5.644, 12.232], [9.46, 9.825, 6.322], [5.844, 5.316, 10.422], [7.665, 1.368, 8.153], [1.809, 9.397, 6.063], [7.927, 7.562, 10.069], [6.841, 5.403, 7.045], [6.835, 9.361, 8.072], [8.457, 9.14, 12.174], [0.517, 3.337, 9.989], [6.793, 7.977, 8.928], [0.389, 10.054, 5.538], [3.007, 0.001, 5.831], [3.426, 0.794, 11.983], [3.948, 2.685, 5.822], [3.322, 4.032, 9.099], [1.074, 7.456, 8.266], [0.328, 6.162, 5.501], [9.141, 1.09, 8.828], [9.542, 6.713, 6.379], [2.132, 0.957, 12.943], [3.537, 4.511, 7.595], [5.309, 0.735, 9.844], [2.648, 6.334, 14.457], [10.486, 4.858, 10.145], [3.166, 1.264, 7.986], [1.465, 8.93, 7.626], [0.651, 2.657, 11.443], [3.839, 7.279, 11.277], [2.218, 7.992, 5.301], [9.862, 0.788, 12.734], [6.009, 1.536, 11.11], [8.254, 5.712, 6.266], [2.833, 1.182, 10.526], [6.946, 0.243, 7.202], [0.675, 1.779, 12.79], [9.788, 8.844, 23.295], [2.785, 2.347, 21.726], [8.034, 4.751, 23.721], [8.037, 0.937, 22.206], [9.783, 2.349, 21.723], [4.536, 0.937, 22.209], [4.485, 5.308, 17.686], [8.073, 8.959, 20.01], [2.785, 7.595, 21.71], [1.036, 9.989, 23.727], [9.562, 9.138, 17.902], [8.04, 9.993, 23.727], [9.787, 5.067, 21.907], [6.287, 8.846, 23.299], [6.285, 10.322, 21.917], [1.038, 6.182, 22.189], [1.013, 3.681, 19.598], [6.096, 6.55, 17.973], [4.533, 9.992, 23.732], [9.644, 4.204, 18.005], [9.792, 7.595, 21.707], [2.787, 3.6, 23.308], [6.286, 3.603, 23.303], [8.034, 2.307, 23.679], [2.656, 2.378, 19.566], [9.785, 3.601, 23.305], [9.788, 10.321, 21.911], [6.685, 9.057, 17.892], [2.866, 7.63, 19.626], [7.801, 5.169, 18.132], [4.538, 2.305, 23.683], [6.036, 4.012, 18.181], [6.22, 7.892, 19.514], [1.037, 0.936, 22.205], [9.734, 2.694, 19.578], [1.011, 6.403, 20.064], [1.036, 7.546, 23.665], [9.854, 7.764, 19.579], [1.037, 4.745, 23.723], [1.176, 4.786, 14.145], [1.231, 4.567, 16.182], [2.803, 6.508, 17.933], [6.286, 5.068, 21.901], [8.039, 7.553, 23.661], [6.282, 2.348, 21.722], [2.788, 5.065, 21.909], [1.112, 5.104, 18.072], [8.037, 6.186, 22.188], [9.694, 5.051, 14.077], [4.538, 4.749, 23.723], [10.418, 6.804, 17.781], [2.786, 8.844, 23.297], [0.962, 1.177, 20.107], [8.037, 10.377, 18.546], [1.032, 2.302, 23.68], [4.519, 6.353, 20.052], [4.419, 8.873, 19.405], [4.53, 1.652, 20.02], [6.288, 7.598, 21.709], [4.721, 5.239, 15.657], [7.958, 5.831, 16.118], [2.456, 1.149, 18.017], [9.73, 1.233, 18.104], [8.038, 1.205, 20.128], [4.54, 7.552, 23.661], [3.087, 3.9, 13.952], [6.365, 2.443, 19.519], [2.786, 10.32, 21.914], [8.152, 6.437, 19.717], [1.174, 8.931, 19.522], [4.537, 6.184, 22.188], [0.886, 10.471, 18.241], [9.801, 7.779, 15.092], [8.804, 6.425, 14.64], [7.409, 4.229, 13.016], [6.649, 1.254, 17.98], [3.183, 3.906, 18.306], [0.634, 2.722, 14.071], [7.972, 3.72, 19.747], [1.268, 9.342, 16.619], [1.475, 8.417, 13.652], [9.151, 2.951, 15.758], [4.612, 10.287, 17.235], [6.276, 7.769, 15.705], [3.001, 2.123, 15.578], [10.452, 8.179, 16.632]]}, "structure_after_r2SCAN": {"cell_angstrom": [10.5, 10.5, 29.0], "elements": "O O Si O Si O Si O O O O Si O Si O O Si O O O O O O Si O O O O Si O O O Si Si Si O O Si O O Si O Si O O Si Si O O Si O Si Si O Si Si O O O O O O O O O O O Si O O Si Si Hf O O Hf O Hf Hf O O O O O O Hf O Hf O O O O O Hf Hf O Hf Hf O O Hf Hf O O Hf Hf Hf O O Hf O Hf O O O O O O Hf Hf O O O Hf O Hf O O O O O O O O O O O O Hf O O O Hf Hf O Al Tl O O O O O Tl Tl Tl Tl Tl Al", "tags": "11100011000100101010111111001111011110100100110001010000101110011011010122222211221222221121222212211121121121211122221212121121112111112112112111111111111111", "positions_angstrom": [[6.798, 2.907, 10.586], [3.283, 4.932, 10.333], [0.56, 6.135, 10.86], [10.055, 2.446, 9.064], [4.059, 4.326, 6.114], [10.076, 6.903, 7.906], [3.672, 5.432, 14.056], [7.226, 0.842, 11.98], [9.13, 8.247, 6.027], [6.52, 6.773, 7.869], [8.006, 0.011, 5.959], [4.273, 8.721, 10.583], [5.602, 4.932, 6.048], [1.937, 6.441, 5.806], [1.278, 7.219, 9.833], [5.473, 0.71, 6.696], [4.385, 5.805, 11.114], [7.048, 4.171, 8.101], [7.664, 6.703, 12.727], [9.766, 10.467, 7.812], [9.055, 0.328, 10.227], [5.755, 8.366, 10.112], [3.585, 9.46, 9.302], [3.784, 0.575, 9.315], [4.751, 3.174, 9.213], [9.898, 7.034, 11.505], [3.003, 5.303, 5.268], [2.064, 6.485, 7.431], [8.68, 0.125, 11.767], [4.793, 1.704, 12.188], [1.912, 3.231, 9.129], [4.647, 5.662, 12.71], [3.913, 1.186, 6.54], [8.388, 7.554, 11.541], [6.162, 3.949, 9.497], [4.036, 9.714, 11.878], [1.408, 5.606, 12.075], [9.46, 9.825, 6.322], [5.783, 5.339, 10.32], [7.665, 1.368, 8.153], [1.809, 9.397, 6.063], [7.994, 7.532, 9.936], [6.841, 5.403, 7.045], [6.835, 9.361, 8.072], [8.425, 9.087, 12.082], [0.544, 3.312, 9.971], [6.793, 7.977, 8.928], [0.389, 10.054, 5.538], [3.007, 0.001, 5.831], [3.458, 0.757, 11.97], [3.948, 2.685, 5.822], [3.32, 3.952, 9.066], [1.074, 7.456, 8.266], [0.328, 6.162, 5.501], [9.141, 1.09, 8.828], [9.542, 6.713, 6.379], [2.171, 0.914, 12.923], [3.537, 4.511, 7.595], [5.364, 0.75, 9.837], [2.426, 6.406, 14.266], [10.506, 4.836, 10.025], [3.166, 1.264, 7.986], [1.465, 8.93, 7.626], [0.694, 2.647, 11.437], [3.742, 7.277, 10.979], [2.218, 7.992, 5.301], [9.909, 0.701, 12.673], [6.047, 1.537, 11.116], [8.254, 5.712, 6.266], [2.878, 1.148, 10.512], [6.946, 0.243, 7.202], [0.71, 1.706, 12.757], [9.537, 8.923, 22.71], [2.533, 2.425, 21.141], [7.782, 4.829, 23.137], [7.785, 1.015, 21.622], [9.531, 2.428, 21.138], [4.284, 1.015, 21.625], [4.254, 5.523, 17.465], [7.831, 9.079, 19.405], [2.533, 7.673, 21.125], [0.785, 10.067, 23.142], [9.307, 9.23, 17.275], [7.788, 10.072, 23.143], [9.535, 5.146, 21.322], [6.035, 8.924, 22.714], [6.033, 10.4, 21.332], [0.786, 6.261, 21.605], [0.77, 3.73, 19.143], [5.981, 6.663, 17.487], [4.281, 10.071, 23.147], [9.425, 4.257, 17.517], [9.54, 7.674, 21.122], [2.535, 3.679, 22.723], [6.034, 3.682, 22.718], [7.782, 2.386, 23.094], [2.412, 2.42, 18.998], [9.533, 3.68, 22.72], [9.536, 10.4, 21.326], [6.404, 9.19, 17.31], [2.559, 7.819, 19.075], [7.579, 5.219, 17.666], [4.286, 2.384, 23.098], [5.767, 4.124, 17.734], [6.015, 8.041, 18.952], [0.785, 1.014, 21.62], [9.493, 2.752, 19.018], [0.762, 6.522, 19.517], [0.784, 7.625, 23.08], [9.57, 7.888, 19.024], [0.785, 4.823, 23.138], [1.029, 4.689, 13.91], [1.061, 4.659, 15.869], [2.514, 6.664, 17.441], [6.035, 5.147, 21.317], [7.787, 7.631, 23.076], [6.03, 2.426, 21.138], [2.536, 5.144, 21.324], [0.865, 5.21, 17.702], [7.785, 6.264, 21.603], [9.55, 4.857, 13.69], [4.286, 4.828, 23.139], [10.084, 6.857, 17.298], [2.534, 8.922, 22.713], [0.722, 1.215, 19.494], [7.785, 10.494, 17.902], [0.78, 2.38, 23.095], [4.258, 6.425, 19.441], [4.171, 8.967, 18.838], [4.278, 1.674, 19.437], [6.037, 7.676, 21.124], [4.595, 5.419, 15.397], [7.714, 5.722, 15.596], [2.193, 1.294, 17.344], [9.501, 1.324, 17.49], [7.788, 1.263, 19.525], [4.288, 7.63, 23.076], [3.033, 3.965, 13.764], [6.105, 2.492, 18.938], [2.534, 10.398, 21.329], [7.934, 6.513, 19.246], [0.904, 9.052, 18.923], [4.285, 6.262, 21.603], [0.654, 10.579, 17.594], [9.688, 7.643, 14.596], [8.698, 6.273, 14.205], [6.735, 4.139, 13.404], [6.417, 1.383, 17.345], [2.966, 4.051, 17.925], [0.618, 2.621, 14.047], [7.725, 3.768, 19.21], [1.07, 9.332, 16.073], [1.4, 8.423, 13.315], [8.937, 2.804, 15.307], [4.238, 10.06, 16.534], [6.095, 7.708, 15.083], [3.788, 2.514, 15.524], [10.239, 8.186, 16.116]]}, "run_times": ["melt and quench of 2 cells with the learned potential PET-MAD, 64 runs (158 atoms): 2,006 to 5,754 s each on 4 vCPUs (AMD EPYC, Intel Xeon).", "r²SCAN relaxation, 123 runs (158 atoms): 98 to 1,261 s each on 16 vCPUs (AMD EPYC, Intel Xeon).", "HSE06 single point, 4 runs (158 atoms): 378 to 661 s each on 16 vCPUs (AMD EPYC, Intel Xeon)."]}